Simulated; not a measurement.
{"formula": "Li7Cu2N3", "space_group": "R-3m", "property": "Bader charges", "method": {"name": "r²SCAN, with Bader's analysis of the density", "program": "our DFT code", "known_error": "In our tests on over 100 crystals, our DFT code's and VASP's mean charges of an element differed by 0.01 e in the median, and by about 0.3 e at most, in perchlorates, where our DFT code's match a calculation with all the electrons."}, "notes": ["Sites are numbered by element in the order of the structure's list, and are given only where an element's atoms differ by 0.05 e or more.", "A Bader charge is not an oxidation state: in a salt it's usually smaller, and in an alloy it also counts how the atoms share the space.", "Our own script averages the atoms' charges, and gives any maximum of the density on a bond between two like atoms of a non-metal or metalloid to those atoms."], "caution": "The crystal's structure or ground state is in some doubt; see the notes after the results.", "values": {"mean_charges_e": {"Li": 0.85, "Cu": 0.11, "N": -2.06}, "charges_of_unlike_sites_e": {"N1": -1.93, "N2": -2.13}, "mean_basin_volumes_Å3": {"Li": 3.3, "Cu": 21.7, "N": 20.6}}, "structure": {"cell": {"a": 6.331, "c": 11.074}, "sites": [["Li", "3a", 0, 0, 0], ["Li", "18g", 0.334, 0, 0.5], ["Cu", "6c", 0, 0, 0.3335], ["N", "3b", 0, 0, 0.5], ["N", "6c", 0, 0, 0.1676]], "relaxed_in": "r²SCAN", "starting_structure": "a calculated one from the Materials Project"}, "ground_state": {"method": "r²SCAN", "program": "our DFT code", "energy_above_hull_meV_per_atom": 11, "magnetic_order": "none"}, "notes_on_the_results": {"notes": ["The remaining notes are on the crystal's structure and ground state.", "In r²SCAN, a gap as narrow as this crystal's is often half the real one, or less."]}, "run_times": {"this_property": ["Our DFT code, r²SCAN single point with Bader charges (12 atoms, 7×7×7 k-mesh): 14 s on 4 vCPUs (Intel Xeon)."]}}